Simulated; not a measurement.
{"formula": "CoGeAsO6", "space_group": "C2/c", "property": "magnetic ground state among collinear orders", "method": {"name": "r²SCAN+U (U = 2.3 eV on Co)", "program": "dft", "known_error": "On oxides and halides with a U in our tests, it told rightly whether a magnet has a net moment or is an antiferromagnet in 158 of 184, missed measured ordered moments by 0.3 μB on average, and gave an order to 10 of 11 that really have none. Its competing phases and elements may have used any of our builds. Put on one zero, their energies agreed within 0.13 meV per atom in nine of ten, but about one magnetic run in fifty ended in another state."}, "notes": ["The moments are spins alone, and a site's is that within a sphere whose radius is about 0.4 of its atom's shortest bond.", "A label such as O2 counts that element's sites, in the structure's order.", "The crystal's structure is within 0.1 Å of space group P-31c.", "In our tests on oxides, the gap in r²SCAN with a U missed measured ones by 0.5 eV on average, and was about as often too wide as too narrow.", "With a U, an order of the d orbitals can distort a crystal far more than it really does."], "caution": "Some of these results are doubtful; see the notes after them.", "values": {"magnetic_order": "antiferromagnetic", "kind_of_order_is_decided_in_this_method": false, "net_moment_μB_per_formula_unit": 0.0, "site_moments_μB": {"Co": [3.07, -3.07], "O2": [0.08, -0.08], "O3": [0.08, -0.08], "O1": [0.1, -0.1]}, "list_of_orders": [{"order": "the ground state's order (spins opposed in all of the Co–Co pairs at 4.34 Å, none at 4.78 Å and none at 4.80 Å)", "energy_meV_per_magnetic_atom": -26}, {"order": "spins opposed in none of the Co–Co pairs at 4.34 Å, none at 4.78 Å and all at 4.80 Å", "energy_meV_per_magnetic_atom": -15.2}, {"order": "spins opposed in none of the Co–Co pairs at 4.34 Å, all at 4.78 Å and half at 4.80 Å", "energy_meV_per_magnetic_atom": -13.9}, {"order": "spins opposed in half of the Co–Co pairs at 4.34 Å, none at 4.78 Å and none at 4.80 Å", "energy_meV_per_magnetic_atom": -13.3}, {"order": "parallel spins", "energy_meV_per_magnetic_atom": 0}]}, "structure": {"cell": {"a": 4.775, "b": 8.328, "c": 8.666, "beta": 90.14}, "sites": [["Co", "4a", 0, 0, 0], ["Ge", "4e", 0, 0.3333, 0.25], ["As", "4e", 0, 0.6663, 0.25], ["O", "8f", 0.15, 0.4964, 0.8666], ["O", "8f", 0.1691, 0.1776, 0.8664], ["O", "8f", 0.1823, 0.1736, 0.3661]], "relaxed_in": "r²SCAN+U (U = 2.3 eV on Co)", "starting_structure": "a calculated one from the Alexandria database"}, "ground_state": {"method": "r²SCAN+U", "program": "dft", "energy_above_hull_meV_per_atom": 79}, "notes_on_the_results": {"notes": ["By their coarse meshes of k-points, the list's energies can be several meV off.", "The crystal's relaxation began in space group P-31c with 18 atoms in the primitive cell, and didn't keep that symmetry.", "Another structure of this formula, one from our own calculations in space group P4_2nm, lies 65 meV per atom below the crystal.", "Spins are opposed in all of the Co–Co pairs at 4.33 Å and in none at 4.78 Å. The spins form alternating (001) layers, 4.3 Å apart.", "This is the lowest state found from ten collinear starts. The list's distances and energies, per Co, are from rougher runs with fewer k-points, on the structure relaxed from parallel spins. With the two compared states relaxed and with the full k-points, this state lies 26 meV per Co below parallel spins. The list leaves out further states, from −10.7 up.", "The electrons with a U may settle in several states, and this is the lowest that a search found in this cell. The orbitals with a U have less symmetry than the starting structure, and the atoms were free to follow. A run that starts from free atoms' orbitals, with high parallel spins, ends instead in a metal. That lies 28 meV per atom above the lowest state that a search of the orbitals finds, with both on a starting guess that a learned potential had relaxed and DFT hadn't."]}}